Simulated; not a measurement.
{"formula": "Zr6Fe2Ag", "space_group": "Immm", "property": "altermagnetism and spin splitting", "method": {"name": "r²SCAN", "program": "dft", "known_error": "Its classing of a given order agreed with a second analysis for all 137 antiferromagnets in our tests, so it is as sure as the calculated order and structure."}, "notes": ["The remaining notes are on the crystal's structure and ground state.", "r²SCAN puts the magnetic metals Cr, Fe and Co too low in energy beside many of their compounds, so one that has been made can seem unstable, most of all where that element is among its competing phases.", "r²SCAN can give a metal moments that are too large, or that the real one lacks, and can choose the wrong order."], "caution": "The crystal's structure or ground state is in some doubt; see the notes after the results.", "values": {"is_altermagnet": false, "largest_spin_moment_within_a_sphere_μB": 1.67}, "structure": {"cell": {"a": 8.404, "b": 8.772, "c": 9.766}, "sites": [["Zr", "8l", 0, 0.297, 0.2327], ["Zr", "8m", 0.1943, 0, 0.1743], ["Zr", "8n", 0.295, 0.3103, 0], ["Fe", "4g", 0, 0.1649, 0], ["Fe", "4i", 0, 0, 0.3758], ["Ag", "2b", 0, 0.5, 0.5], ["Ag", "2d", 0.5, 0, 0.5]], "relaxed_in": "r²SCAN", "starting_structure": "a calculated one from the Alexandria database"}, "ground_state": {"method": "r²SCAN", "program": "dft", "energy_above_hull_meV_per_atom": 135, "magnetic_order": "antiferromagnetic"}, "notes_on_the_results": {"notes": ["In the calculated order, spins are parallel out to 2.43 Å, and opposed in all of the Fe1–Fe1 pairs at 2.89 Å and in half of the Fe1–Fe2 pairs at 3.94 Å. An element's sites are numbered as they come in the structure. The real crystal's pattern can be another.", "It isn't an altermagnet, since a translation takes one spin's atoms to the other's, which makes the two spins' bands the same at every k-point. None of the orders that were searched is one.", "The remaining notes are on the crystal's structure and ground state.", "In its magnetic order, a distortion shifts atoms by up to 0.01 Å, which is averaged out in the structure that is given."]}}